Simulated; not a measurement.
{"step": "HfF* → Hf* + F*", "face": "HfN(100)", "about": "Part of a network of reactions for the thermal atomic layer deposition of HfN on itself. The slab was cut from the crystal at rev-vdW-DF2's lattice (a = 4.529 Å), and is 6.9 Å thick, with its lowest 50% of atoms held and Hf and N outermost. In rev-vdW-DF2 it had the lowest surface energy of 6 endings with the film's own formula, of 6 low-index faces that aren't polar, each in its smallest cell. In rev-vdW-DF2's tests of this slab with Cl, CO and an adatom, a finer k-mesh than the energies' moved an energy of adsorption by up to 0.02 eV (1.1%), a wider cell (where the site was the same) by 0.01 eV (0.6%), and more held layers by 0.07 eV (3.0%), where the percentages are of those energies' mean size. Its low work function can bring the program's warning of density in the vacuum, but 7.5 Å more vacuum moved the energies of NH₃, NH₂ and Br by at most 0.001 eV (0.1% of their binding). Vibrations are taken on a rigid slab, so by the reduced mass the stretch of a bond to one of its N, other than H's, can be a quarter or more too low.", "method": "Plane-wave PAW DFT in our DFT code. rev-vdW-DF2 made the structures and vibrations, from starts that learned potentials proposed, and r²SCAN+rVV10, optB88-vdW and RPBE are single points on those structures. optB88-vdW is close kin to rev-vdW-DF2, so their agreement shows little, and RPBE has no dispersion, so it binds large fragments too weakly. A star marks what is adsorbed. Each fragment is alone in its cell on a clean face, where a film that grows is crowded and rough. Energies are electronic, with no zero-point energy unless they say so. The slab is Hf40N40, with its lowest 40 atoms held, in a cell of 1.03 nm² by 22.5 Å, with a dipole correction. Its k-mesh is 2×2 shifted for structures and 3×3 for energies, which are extrapolated from a Gaussian smearing of 0.2 eV. Each energy had a search for lower electronic states. rev-vdW-DF2's also tested for a magnet, and the other methods have spin only where it found one. Wavenumbers are with the slab held still, so by the reduced mass the stretch of a bond to one of its atoms is too low, by up to about half where that atom is much the lighter. Reactants and products are each at their lowest found, and apart, from runs that aren't among those timed here. Atoms count as bonded within 1.22 times the sum of their covalent radii plus 0.1 Å, and hollows of different stacking aren't told apart.", "search": "The learned potential PET-MAD began 18 scans and 40 guesses with the bonds half made, and refined the lowest, which it also tried at 24 other places. Another learned potential climbed from 32 copies of the lowest tops. DFT tried 1 of the lowest paths, and a lower one may exist. Moves between sites and conformers are taken to be faster than the step. One calculator jumped between all these structures, which is the likely cause of any warning on its trajectory's energy.", "known_errors": ["Against 15 barriers of small molecules on Ru, Rh, Ir and NiAl, derived from measurements (three are those of functionals that match molecular beams, one of them RPBE), the mean absolute error was 0.41 eV (46% of the mean size) in rev-vdW-DF2, 0.50 (55%) in r²SCAN+rVV10, 0.35 (39%) in optB88-vdW and 0.16 (18%) in RPBE. On average rev-vdW-DF2 put the 7 from the gas 0.56 eV (77%) too low, the 5 splittings on the surface 0.29 eV (31%) too low and the 3 recombinations 0.28 eV (22%) too high. In rev-vdW-DF2, 29 differences between them of over 0.2 eV (0.87 on average) were 58% off, and 86% had the right sign. So rev-vdW-DF2 missed our pass mark (0.2 eV and 25%, with differences under 50% off and 85% right in sign). RPBE met it. Trends between faces are barely tested. No measured case had a halogen, a precursor or a large ligand, or was on Mo or a silicide.", "In all 26 whole reactions that were checked against tabulated enthalpies (of metal halides, carbonyls and RuO₄), all four methods put the way from the gaseous precursor to the film too far uphill, by a mean 1.6 to 1.9 eV a molecule (47% to 57% of the mean size). Their spread doesn't show this error, and how it's shared among the steps is unknown.", "A random 162 steps were searched again on PET-MAD alone, about three times as hard and from another seed. In rev-vdW-DF2 its top was over 0.1 eV lower (about 14% of a typical barrier) in 24, and that much higher in 11. Only 10 of the lower ones were converged saddles that lead to the products, and those were at most 0.5 eV lower.", "As a test of the program alone, VASP made r²SCAN+rVV10 single points on the same structures for 1099 steps of smaller fragments without spin. Its barriers differed from our DFT code's by a mean 0.004 eV (0.6% of their mean size), and by at most 0.03."], "outcome": "The top is a saddle that was converged on DFT's forces, with a negative curvature along its mode. DFT relaxations from its two sides gave the structures before and after it. Those could stop at 0.05 eV/Å, so either may be a shelf and no true minimum.", "top_above_the_reactants_eV": {"rev-vdW-DF2": 1.24, "r²SCAN+rVV10": 1.26, "optB88-vdW": 1.18, "RPBE": 1.49, "range": "0.31 eV, 24% of their mean size (0.08 eV without RPBE)"}, "reaction_energy_eV": {"rev-vdW-DF2": 0.57, "r²SCAN+rVV10": 0.53, "optB88-vdW": 0.52, "RPBE": 0.71, "range": "0.19 eV, 33% of their mean size (0.05 eV without RPBE)", "signs": "agree"}, "rates": {"about": "By transition-state theory, at kT/h over the highest in free energy of the top and the two sides, with no tunnelling, diffusion or count of equivalent paths. Where two fragments meet, a constant is per site, and is to be multiplied by both coverages. The adsorbate's atoms vibrate harmonically on a rigid slab, with imaginary modes and those under 50 cm⁻¹ raised to that, which understates the entropy of what is loosely bound.", "°C": [200, 300, 400], "forward": {"rev-vdW-DF2_zero_point_change_to_the_top_eV": -0.01, "rev-vdW-DF2_prefactor_over_the_top_at_300_°C_per_s": "7.0e+11", "log10_rate_constant_per_s": {"rev-vdW-DF2": [-1.3, 1.0, 2.6], "r²SCAN+rVV10": [-1.5, 0.8, 2.5], "optB88-vdW": [-0.7, 1.5, 3.0], "RPBE": [-4.0, -1.2, 0.7], "range": [3.3, 2.7, 2.3], "range_without_RPBE": [0.8, 0.7, 0.5]}}, "backward": {"rev-vdW-DF2_zero_point_change_to_the_top_eV": -0.01, "rev-vdW-DF2_prefactor_over_the_top_at_300_°C_per_s": "2.1e+12", "log10_rate_constant_per_s": {"rev-vdW-DF2": [5.3, 6.6, 7.4], "r²SCAN+rVV10": [4.6, 6.0, 6.9], "optB88-vdW": [5.3, 6.5, 7.4], "RPBE": [4.1, 5.5, 6.6], "range": [1.2, 1.1, 0.8], "range_without_RPBE": [0.7, 0.6, 0.5]}}}, "in_rev-vdW-DF2": {"apart": {"HfF*": "Hf to 4 Hf and 1 N", "Hf*": "Hf to 4 Hf and 1 N", "F*": "F to 1 Hf"}, "along_the_path": {"before": {"eV_against_the_top_on_the_structures_mesh": -1.19, "parting_Hf1–F2_Å": 2.05, "bonded": "Hf to 4 Hf and 1 N; F to 1 Hf"}, "top": {"eV_against_the_top_on_the_structures_mesh": 0.0, "parting_Hf1–F2_Å": 3.51, "bonded": "Hf to 4 Hf and 1 N; F to 2 Hf"}, "after": {"eV_against_the_top_on_the_structures_mesh": -0.65, "parting_Hf1–F2_Å": 5.06, "bonded": "Hf to 4 Hf and 1 N; F to 1 Hf"}}, "at_the_top": {"bonds_to_the_slab_Å": {"Hf1–N(s)": [2.08], "Hf1–Hf(s)": [3.01, 3.07, 3.09, 3.09], "F2–Hf(s)": [2.14, 2.55]}, "bader_charge_e": -0.53, "bader_charges_e": {"Hf1": 0.27, "F2": -0.8}, "work_function_eV": {"clean": 2.87, "with_it": 3.0}, "d_band_centre_of_the_bonded_atoms_when_clean_eV": 1.44, "moment_of_the_cell_μB": 1.27, "largest_move_of_a_slab_atom_Å": 0.26, "wavenumbers_cm-1": "92i 68 71 146 219 361", "structure_Å": "Hf1 0.00 0.00 2.01; F2 3.43 -0.69 1.79; Hf(s) 1.11 1.98 -0.06; Hf(s) 2.18 -1.07 0.11; Hf(s) -1.99 0.95 -0.04; Hf(s) -0.92 -2.13 -0.03; N(s) 0.09 -0.08 -0.07; Hf(s) 5.09 -0.10 -0.06"}}, "run_times": ["a search for a fragment's poses with the learned potential PET-MAD (82 atoms): 136 s on 16 vCPUs (Intel Xeon).", "a search for a step's saddles with the learned potential PET-MAD (82 atoms): 661 s on 16 vCPUs (Intel Xeon).", "rev-vdW-DF2 search for a saddle and its ends in our DFT code, with the learned potential PET-MAD choosing the steps (82 atoms): 1,299 s on 16 vCPUs (AMD EPYC).", "rev-vdW-DF2 relaxation of a slab in our DFT code (80 atoms): 41 s on 16 vCPUs (AMD EPYC).", "rev-vdW-DF2 single point on a slab in our DFT code, with a search for lower electronic states, 3 runs (80 to 82 atoms): 29 to 1,758 s each on 16 vCPUs (AMD EPYC, Intel Xeon).", "r²SCAN+rVV10 single point on a slab in our DFT code, with a search for lower electronic states, 2 runs (80 to 82 atoms): 399 to 1,251 s each on 16 vCPUs (AMD EPYC, Intel Xeon).", "optB88-vdW single point on a slab in our DFT code, with a search for lower electronic states, 2 runs (80 to 82 atoms): 164 to 533 s each on 16 vCPUs (AMD EPYC, Intel Xeon).", "RPBE single point on a slab in our DFT code, with a search for lower electronic states, 2 runs (80 to 82 atoms): 51 to 329 s each on 16 vCPUs (AMD EPYC).", "searches for saddles and their ends with a learned potential, and not DFT (82 atoms): 12 s on one shared H100.", "rev-vdW-DF2 force constants of an adsorbate by finite differences in our DFT code (82 atoms): 341 s on 16 vCPUs (AMD EPYC)."]}